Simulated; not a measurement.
{"formula": "CoSbS", "space_group": "Pmn2_1", "property": "Seebeck coefficient against doping and temperature", "of": {"carriers": "holes"}, "method": {"name": "Boltzmann equation at a constant relaxation time, on r²SCAN's bands with spin–orbit coupling", "program": "The DFT code and BoltzTraP2 26.3.1", "known_error": "In our tests on six undoped semimetals at 300 K, it had the wrong sign in four, and missed the measured coefficients by 9 to 177 μV/K. In later tests with the DFT code on ScAs and WSi₂, whose bands overlap by over 1 eV, it had the right signs, and missed their small coefficients by up to 7 μV/K. In our tests on 18 doped crystals with gaps under 1 eV in r²SCAN, it missed 76 measured coefficients by 24 μV/K in the median, and nine in ten by under 100."}, "notes": ["BoltzTraP2 interpolated the bands from 412 k-points that symmetry leaves distinct, and misses further points near the edges by about 1 meV.", "Each mass is that of one parabolic band with as many holes and the same conductivity or Seebeck coefficient. Those are of the holes alone, and count the undoped crystal's own among them.", "The values without an axis are for grains of all orientations side by side.", "While one sign of carrier conducts, the coefficient depends on how the relaxation time changes with energy, and not on its length. The second set of values has scattering in proportion to the density of states, which in doped crystals missed measurements by more, nearly always falling short, and sometimes had the wrong sign. Among undoped semimetals it had the measured sign in CoSi, NbP, NbAs, TaAs and ScAs, but on r²SCAN's bands not in Fe₂VAl.", "Doping only moves the Fermi level in the static crystal's bands, which is crude at 10²¹ per cm³. Phonon drag and polarons are left out, and whether the crystal can be so doped or so heated isn't calculated.", "The remaining notes are on the crystal's structure and ground state.", "A real form can lie above another if it is made at high pressure or temperature. DFT can also misrank two forms, as r²SCAN puts rutile above anatase, and hcp Co above bcc."], "caution": "Some of these results are doubtful; see the notes after them.", "structure": {"cell": {"a": 3.624, "b": 4.844, "c": 5.817}, "sites": [["Co", "2a", 0, 0.2199, 0], ["Sb", "2a", 0, 0.4638, 0.3736], ["S", "2a", 0, 0.0433, 0.6351]], "relaxed_in": "r²SCAN", "starting_structure": "a measured one from the Crystallography Open Database"}, "values": {"net_doping_per_cm3": [1e+18, 1e+19, 1e+20, 1e+21], "seebeck_coefficient_microvolt_per_K": {"300 K": [22, 33, 86, 28], "600 K": [9, 15, 64, 56], "900 K": [-8, -4, 28, 78]}, "seebeck_coefficient_with_scattering_by_density_of_states_microvolt_per_K": {"300 K": [54, 58, 63, -2], "600 K": [51, 53, 63, 9], "900 K": [47, 48, 53, 21]}, "seebeck_coefficient_by_axis_microvolt_per_K": {"a": {"300 K": [67, 76, 99, 28], "600 K": [64, 69, 100, 55], "900 K": [51, 53, 76, 78]}, "b": {"300 K": [-37, -25, 49, 7], "600 K": [-84, -79, -25, 27], "900 K": [-124, -121, -93, 39]}, "c": {"300 K": [-3, 10, 85, 33], "600 K": [-11, -4, 53, 66], "900 K": [-18, -14, 21, 88]}}, "conductivity_over_relaxation_time_1e18_per_ohm_m_s": {"300 K": [3.3, 3.4, 5.3, 30], "600 K": [6.9, 7.0, 7.9, 29], "900 K": [12, 12, 12, 28]}, "conductivity_over_relaxation_time_by_axis_1e18_per_ohm_m_s": {"a": {"300 K": [4.6, 4.8, 8.7, 54], "600 K": [9.9, 10, 12, 51], "900 K": [17, 17, 18, 48]}, "b": {"300 K": [2.3, 2.3, 2.8, 9.0], "600 K": [4.5, 4.5, 4.2, 8.4], "900 K": [7.3, 7.2, 6.7, 8.1]}, "c": {"300 K": [2.9, 2.9, 4.3, 28], "600 K": [6.4, 6.4, 7.0, 27], "900 K": [11, 11, 11, 27]}}, "undoped_seebeck_coefficient_microvolt_per_K": {"300 K": 21, "600 K": 8, "900 K": -8}, "undoped_seebeck_coefficient_with_scattering_by_density_of_states_microvolt_per_K": {"300 K": 54, "600 K": 51, "900 K": 47}, "undoped_seebeck_coefficient_by_axis_microvolt_per_K": {"a": {"300 K": 66, "600 K": 64, "900 K": 50}, "b": {"300 K": -38, "600 K": -85, "900 K": -124}, "c": {"300 K": -5, "600 K": -11, "900 K": -19}}, "undoped_conductivity_over_relaxation_time_1e18_per_ohm_m_s": {"300 K": 3.3, "600 K": 6.9, "900 K": 12}, "undoped_conductivity_over_relaxation_time_by_axis_1e18_per_ohm_m_s": {"a": {"300 K": 4.6, "600 K": 9.9, "900 K": 17}, "b": {"300 K": 2.3, "600 K": 4.5, "900 K": 7.3}, "c": {"300 K": 2.9, "600 K": 6.4, "900 K": 11}}, "undoped_carriers_of_each_sign_per_cm3": {"300 K": 4.2e+19, "600 K": 9.9e+19, "900 K": 1.9e+20}, "fermi_level_below_the_valence_band_top_eV": {"300 K": [0.03, 0.04, 0.08, 0.32], "600 K": [0.04, 0.05, 0.08, 0.31], "900 K": [0.06, 0.06, 0.09, 0.29]}, "conductivity_mass_in_electron_masses": {"300 K": [0.58, 0.58, 0.62, 0.93], "600 K": [0.67, 0.68, 0.7, 0.97], "900 K": [0.79, 0.79, 0.8, 1.0]}, "seebeck_mass_in_electron_masses": {"300 K": [0.91, 0.91, 0.92, 0.92], "600 K": [0.93, 0.93, 0.93, 0.95], "900 K": [0.95, 0.95, 0.95, 0.98]}, "highest_power_factor_over_relaxation_time_1e10_W_per_m_K2_s": {"300 K": 4.8, "600 K": 11, "900 K": 17}, "doping_at_that_power_factor_per_cm3": {"300 K": 2e+20, "600 K": 5e+20, "900 K": 9e+20}, "seebeck_coefficient_at_that_power_factor_microvolt_per_K": {"300 K": 78, "600 K": 82, "900 K": 80}, "overlap_of_these_bands_eV": 0.05}, "ground_state": {"method": "r²SCAN", "program": "dft", "energy_above_hull_meV_per_atom": 10, "magnetic_order": "none"}, "notes_on_the_results": {"notes": ["The undoped crystal's own electrons and holes change the coefficient by 10 μV/K or more up to 10²⁰ per cm³ at 300 K, up to 10²⁰ at 600 K and up to 10²⁰ at 900 K, and the second set's often at heavier doping and lower temperature too. Those values, of which some even have their sign reversed, hang on the overlap, and on giving electrons and holes the same relaxation time. r²SCAN can close a real gap. HSE06 gives these bands a gap of 0.58 eV.", "The bands have an overlap of 0.05 eV, against a gap or overlap of under 0.05 eV without spin–orbit coupling. A narrow gap or an overlap can change much with the method, and these results with it.", "Within 0.3 eV of their top, the valence bands have maxima at a point near k = (0, 0.36, 0) (2 valleys). Here k is in the reciprocal axes of the conventional cell. Valleys with a barrier of under 15 meV between them count as one.", "If the real crystal has a gap, even HSE06 may leave it too narrow or closed, since the structure was relaxed without one, which can move the bonds that set it.", "The undoped values hang on the overlap, and the coefficient above all on the assumption that electrons and holes have the same relaxation time. At 900 K the two sets disagree even in its sign, so the bands alone don't settle it.", "The highest power factor is sought among the dopings of 10¹⁷ to 10²¹ per cm³ that give the coefficient the carriers' own sign, and leave the Fermi level within 0.5 eV of the overlap. At 300, 600 and 900 K its coefficient is under 100 μV/K in size, so the carriers' own conduction of heat would leave a poor thermoelectric.", "The remaining notes are on the crystal's structure and ground state.", "The crystal lies 10 meV per atom above another structure of this formula, a measured one (COD 9004094) in space group Pbca.", "The ground state's bands, in r²SCAN, touch or overlap only slightly, and that functional can close a real gap."]}, "run_times": {"this_property": ["r²SCAN+SOC single point with band energies, 3 runs (6 atoms, 480 k-points): from 22 s (bands at 75 k-points) to 33 s (bands at 214 k-points) on 16 vCPUs (AMD EPYC), summing to 79 s.", "BoltzTraP2, band interpolation and Boltzmann transport (6 atoms, 16 bands, 412 irreducible k-points): 10 s on 4 vCPUs (AMD EPYC).", "BoltzTraP2, band interpolation and search for valleys (6 atoms, 16 bands, 412 irreducible k-points): 6 s on 4 vCPUs (AMD EPYC).", "Together these used 22 vCPU-minutes."]}}